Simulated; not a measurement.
{"formula": "C12H9N2O5PV", "space_group": "P2_1/m", "property": "Bader charges", "method": {"name": "r²SCAN+rVV10, with Bader's analysis of the density", "program": "our DFT code", "known_error": "In our tests on over 100 crystals, our DFT code's and VASP's mean charges of an element differed by 0.01 e in the median, and by about 0.3 e at most, in perchlorates, where our DFT code's match a calculation with all the electrons."}, "notes": ["Sites are numbered by element in the order of the structure's list, and are given only where an element's atoms differ by 0.05 e or more.", "A Bader charge is not an oxidation state: in a salt it's usually smaller, and in an alloy it also counts how the atoms share the space.", "Our own script averages the atoms' charges, and gives any maximum of the density on a bond between two like atoms of a non-metal or metalloid to those atoms.", "The remaining notes are on the crystal's structure and ground state.", "Without a U, the gap in r²SCAN+rVV10 of a compound with moments on an open d shell can be several times too narrow.", "r²SCAN+rVV10 can choose the wrong magnetic order, or give one to a crystal that really has none."], "structure": {"cell": {"a": 9.649, "b": 6.318, "c": 9.896, "beta": 102.92}, "sites": [["N", "2e", 0.0767, 0.25, 0.3256], ["N", "2e", 0.2952, 0.25, 0.1995], ["H", "2e", 0.2419, 0.25, 0.8], ["H", "2e", 0.4402, 0.25, 0.6899], ["H", "2e", 0.4844, 0.25, 0.9531], ["H", "2e", 0.5087, 0.25, 0.2134], ["H", "2e", 0.6875, 0.25, 0.1153], ["H", "2e", 0.7448, 0.25, 0.3758], ["H", "2e", 0.7749, 0.25, 0.8964], ["H", "2e", 0.9745, 0.25, 0.7804], ["H", "2e", 0.9979, 0.25, 0.5021], ["V", "2e", 0.2939, 0.25, 0.4298], ["C", "2e", -0.0054, 0.25, 0.8928], ["C", "2e", 0.0472, 0.25, 0.1852], ["C", "2e", 0.1378, 0.25, 0.9718], ["C", "2e", 0.1636, 0.25, 0.1179], ["C", "2e", 0.2569, 0.25, 0.9121], ["C", "2e", 0.3913, 0.25, 0.9973], ["C", "2e", 0.4059, 0.25, 0.1414], ["C", "2e", 0.7962, 0.25, 0.175], ["C", "2e", 0.8272, 0.25, 0.3177], ["C", "2e", 0.8837, 0.25, 0.9569], ["C", "2e", 0.9071, 0.25, 0.1044], ["C", "2e", 0.9694, 0.25, 0.3898], ["P", "2e", 0.6193, 0.25, 0.5954], ["O", "2e", 0.2688, 0.25, 0.5862], ["O", "2e", 0.5018, 0.25, 0.4626], ["O", "2e", 0.5444, 0.25, 0.7239], ["O", "4f", 0.2847, 0.557, 0.3927]], "relaxed_in": "r²SCAN+rVV10", "starting_structure": "a measured one from the Crystallography Open Database"}, "values": {"mean_charges_e": {"N": -1.33, "H": 0.16, "V": 2.16, "C": 0.17, "P": 3.88, "O": -1.37}, "charges_of_unlike_sites_e": {"H1": 0.13, "H2": 0.64, "H3": 0.08, "H4": 0.09, "H5": 0.06, "H6": 0.11, "H7": 0.09, "H8": 0.09, "H9": 0.11, "C1": -0.02, "C2": 0.51, "C3": 0.0, "C4": 0.55, "C5": -0.05, "C6": -0.04, "C7": 0.59, "C8": -0.03, "C9": 0.01, "C10": -0.02, "C11": 0.01, "C12": 0.55, "O1": -0.91, "O2": -1.5, "O3": -1.45, "O4": -1.49}, "mean_basin_volumes_Å3": {"N": 12.6, "H": 6.0, "V": 7.3, "C": 10.0, "P": 2.8, "O": 16.8}}, "ground_state": {"method": "r²SCAN+rVV10", "program": "our DFT code", "energy_above_hull_meV_per_atom": 166, "magnetic_order": "antiferromagnetic"}, "run_times": {"this_property": ["Our DFT code, r²SCAN+rVV10 single point with Bader charges (60 atoms, 72 k-points, spin-polarised): 3.1 min on 16 vCPUs (AMD EPYC)."]}}